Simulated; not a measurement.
{"fragment": "cyclo[CH(SiCl3)CHCHCHCH]", "formula": "SiC5H5Cl3", "face": "Ti₅Si₃(0001)", "about": "Part of a network of reactions for the thermal atomic layer deposition of Ti5Si3 on itself. The slab was cut from the crystal at rev-vdW-DF2's lattice (a = 7.444, c = 5.105 Å), and is 7.7 Å thick, with its lowest 53% of atoms held and Si and Ti outermost. In rev-vdW-DF2 it had the lowest surface energy of 13 endings of 3 low-index faces that aren't polar, each in its smallest cell, at chemical potentials midway between those of the film's equilibria with its two neighbouring solids. It's a magnet in rev-vdW-DF2, with up to 0.3 μB on an atom, and the learned potentials that proposed its structures take no spin. In rev-vdW-DF2's tests of this slab with Cl, CO and an adatom, a finer k-mesh than the energies' moved an energy of adsorption by up to 0.005 eV (0.2%), and more held layers by 0.08 eV (3.8%), where the percentages are of those energies' mean size. The moments lie in the slab's held underside, and the calculated crystal has none. They vary by a few μB a cell with the method and the k-mesh, at little cost in energy. r²SCAN+rVV10 would make the clean slab a stronger magnet, and 10 meV an atom lower than without spin, but that state isn't used.", "method": "Plane-wave PAW DFT. rev-vdW-DF2 made the structures and vibrations, from starts that learned potentials proposed, and r²SCAN+rVV10, optB88-vdW and RPBE are single points on those structures. optB88-vdW is close kin to rev-vdW-DF2, so their agreement shows little, and RPBE has no dispersion, so it binds large fragments too weakly. A star marks what is adsorbed. Each fragment is alone in its cell on a clean face, where a film that grows is crowded and rough. Energies are electronic, with no zero-point energy unless they say so. The slab is Ti54Si36, with its lowest 48 atoms held, in a cell of 1.44 nm² by 27.5 Å, with a dipole correction. Its k-mesh is 2×2 shifted for structures and 3×3 shifted for energies, which are extrapolated from a Gaussian smearing of 0.2 eV. Each energy had a search for lower electronic states. rev-vdW-DF2's also tested for a magnet, and the other methods have spin only where it found one. Free molecules and solids were relaxed in rev-vdW-DF2 too, in cells and meshes of their own, and each method has one cutoff for them and the slab. Atoms count as bonded within 1.22 times the sum of their covalent radii plus 0.1 Å, and hollows of different stacking aren't told apart. Wavenumbers are with the slab held still, so by the reduced mass the stretch of a bond to one of its atoms is too low, by up to about half where that atom is much the lighter.", "search": "The learned potential PET-MAD relaxed 112 starts, which were made by bringing the free molecule down onto the face, so a form that lies behind a barrier isn't among them. It then tried 96 changes to the lowest. Another learned potential relaxed 144 more starts. DFT relaxed 5 of the proposed structures.", "known_errors": ["Against 9 binding energies of H, O and small molecules on Ru, Rh and Ir, derived from measurements, the mean absolute error was 0.33 eV (29% of the mean size) in rev-vdW-DF2, 0.49 (43%) in r²SCAN+rVV10, 0.33 (29%) in optB88-vdW and 0.29 (25%) in RPBE. In rev-vdW-DF2, all of them were too strong. RPBE's error is mostly that of NH₃ and two alkanes, which it binds too weakly or not at all. In rev-vdW-DF2, 7 differences between them of over 0.2 eV (0.61 on average) were 25% off, and 100% had the right sign. So rev-vdW-DF2 missed our pass mark (0.2 eV and 25%, with differences under 50% off and 85% right in sign). Trends between faces are barely tested. No measured case had a halogen, a precursor or a large ligand, or was on Mo or a compound.", "A random 75 early fragments were searched again, about three times as hard and from another seed. In rev-vdW-DF2 that found a state over 0.1 eV lower (3% of a mean formation energy) in 6 of them, by at most 0.8 eV. The larger ones among them had had about 50 to 65 starts on PET-MAD, where later ones have 112."], "first_starts_that_became_something_else_on_PET-MAD": {"cyclo[C(SiCl3)CHCHCHCH]* + H*": 1}, "adsorption_energy_eV": {"reaction": "cyclo[CH(SiCl3)CHCHCHCH](g) → cyclo[CH(SiCl3)CHCHCHCH]*", "rev-vdW-DF2": -2.3, "r²SCAN+rVV10": -2.38, "optB88-vdW": -2.18, "RPBE": -0.54, "range": "1.84 eV, 99% of their mean size (0.20 eV without RPBE)", "signs": "agree"}, "formation_energy_eV": {"reaction": "3 HCl(g) + SiH4(g) + 5 CH4(g) → cyclo[CH(SiCl3)CHCHCHCH]* + 11 H2(g)", "rev-vdW-DF2": 1.14, "r²SCAN+rVV10": 1.7, "optB88-vdW": 1.14, "RPBE": 3.98, "range": "2.84 eV, 143% of their mean size (0.56 eV without RPBE)", "signs": "agree"}, "desorption": {"about": "Whole, by detailed balance with an ideal gas, assuming that every collision sticks with no barrier, on 15 sites a nm². It may react sooner. The adsorbate's atoms vibrate harmonically on a rigid slab, with imaginary modes and those under 50 cm⁻¹ raised to that, which understates the entropy of what is loosely bound.", "°C": [200, 300, 400], "rev-vdW-DF2_zero_point_change_on_adsorbing_eV": -0.05, "free_energy_of_adsorption_at_10_Pa_eV": {"rev-vdW-DF2": [-0.87, -0.57, -0.27], "r²SCAN+rVV10": [-0.95, -0.65, -0.35], "optB88-vdW": [-0.75, -0.45, -0.15]}, "log10_rate_constant_per_s": {"rev-vdW-DF2": [-5.5, -1.3, 1.7], "r²SCAN+rVV10": [-6.4, -2.0, 1.0], "optB88-vdW": [-4.3, -0.3, 2.5], "range": [2.1, 1.7, 1.5]}, "unbound_at_this_structure_or_too_weakly_bound_for_a_rate_in": ["RPBE"]}, "in_rev-vdW-DF2": {"bonded": "C to 1 Ti (×2); H to 1 Ti; C to 1 Si and 1 Ti; C to 2 Ti (×2)", "bonds_to_the_slab_Å": {"C5–Ti(s)": [2.33], "H6–Ti(s)": [1.98], "C7–Si(s)": [2.27], "C7–Ti(s)": [2.53], "C9–Ti(s)": [2.1], "C11–Ti(s)": [2.41, 2.44], "C13–Ti(s)": [2.31, 2.43]}, "own_bonds_Å": {"Cl1–Si2": 2.04, "Si2–Cl3": 2.05, "Si2–Cl4": 2.05, "Si2–C5": 1.88, "C5–H6": 1.15, "C5–C7": 1.54, "C7–C9": 1.48, "C9–C11": 1.47, "C5–C13": 1.52, "C11–C13": 1.49}, "bader_charge_e": -1.23, "bader_charges_e": {"Cl1": -0.72, "Si2": 2.81, "Cl3": -0.73, "Cl4": -0.73, "C5": -0.72, "C7": -0.35, "C9": -0.25, "C11": -0.32, "C13": -0.39}, "work_function_eV": {"clean": 4.54, "with_it": 4.32}, "d_band_centre_of_the_bonded_atoms_when_clean_eV": 0.95, "moment_of_the_cell_μB": {"clean": 2.07, "with_it": 1.03}, "largest_move_of_a_slab_atom_Å": 0.3, "wavenumbers_cm-1": "20 26 29 75 92 95 141 155 164 195 239 246 300 359 429 496 546 577 578 628 692 716 775 800 869 895 924 944 960 999 1021 1097 1193 1207 1250 1287 1408 2409 2971 3022 3045 3103", "poses_and_their_eV_above_it_on_the_structures_mesh": [["C to 1 Ti (×2); H to 1 Ti; C to 1 Si and 1 Ti; C to 2 Ti (×2)", 0.0], ["C to 1 Ti (×3); H to 1 Ti; C to 1 Si and 1 Ti; C to 3 Ti", 0.05], ["C to 1 Ti (×3); H to 1 Ti; C to 3 Ti; C to 1 Si and 1 Ti", 0.07], ["Cl to 1 Ti; C to 1 Ti (×2); C to 3 Ti; H to 1 Ti", 0.15], ["C to 1 Ti (×2); H to 1 Ti (×2); C to 3 Ti", 0.25]], "structure_Å": "Cl1 0.00 0.00 5.16; Si2 -0.08 -1.61 3.90; Cl3 1.40 -2.94 4.37; Cl4 -1.91 -2.52 4.06; C5 0.16 -1.07 2.11; H6 0.04 -2.12 1.65; C7 1.51 -0.40 1.81; H8 2.38 -0.85 2.32; C9 1.31 1.04 2.01; H10 1.92 1.65 2.68; C11 -0.12 1.30 1.77; H12 -0.58 2.16 2.27; C13 -0.84 0.00 1.68; H14 -1.83 -0.06 2.15; Ti(s) -0.15 -1.39 -0.19; Ti(s) 1.48 1.28 -0.07; Si(s) 2.46 -1.10 -0.13; Ti(s) -1.54 1.18 -0.17"}, "doubts": ["Some of these results are doubtful; see the notes after them."], "notes_on_the_results": {"doubts": ["It has no spin in r²SCAN+rVV10, which would make the slab a stronger magnet. Its energy includes rev-vdW-DF2's change with spin less the clean slab's, of -0.01 eV.", "It had the program's warning on its electronic state: unconfirmed state."]}, "run_times": ["a search for a fragment's poses with the learned potential PET-MAD (104 atoms): 1,471 s on 16 vCPUs (AMD EPYC).", "relaxations with a learned potential, and not DFT (104 atoms): 25 s on one shared H100.", "rev-vdW-DF2 relaxation of a slab, 6 runs (90 to 104 atoms): 360 to 2,155 s each on 16 vCPUs (AMD EPYC, Intel Xeon).", "rev-vdW-DF2 single point on a slab, with a search for lower electronic states, 4 runs (90 to 104 atoms): 103 to 3,225 s each on 16 vCPUs (AMD EPYC).", "r²SCAN+rVV10 single point on a slab, with a search for lower electronic states, 2 runs (90 to 104 atoms): 168 to 411 s each on 16 vCPUs (AMD EPYC, Intel Xeon).", "optB88-vdW single point on a slab, with a search for lower electronic states (90 atoms): 2,312 s on 16 vCPUs (Intel Xeon).", "RPBE single point on a slab, with a search for lower electronic states (90 atoms): 973 s on 16 vCPUs (AMD EPYC).", "rev-vdW-DF2 single point on a slab, with a search for lower electronic states, 2 runs (104 atoms): 1,143 to 1,858 s each on 32 vCPUs (AMD EPYC, Intel Xeon).", "rev-vdW-DF2 force constants of an adsorbate by finite differences in the DFT code, 3 runs (104 atoms): 1,621 to 3,963 s each on 16 vCPUs (AMD EPYC, Intel Xeon).", "optB88-vdW single point on a slab, with a search for lower electronic states (104 atoms): 648 s on 32 vCPUs (AMD EPYC).", "RPBE single point on a slab, with a search for lower electronic states (104 atoms): 847 s on 32 vCPUs (Intel Xeon)."]}